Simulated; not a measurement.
{"reaction": "Sc(guan)3 → Sc(guan)2 + guan", "what": "Loss of guan from tris(N,N'-diisopropyl-2-dimethylamidoguanidinato)scandium as a radical, in the gas", "ligands": {"guan": "N,N'-diisopropyl-2-dimethylamidoguanidinato"}, "about": "Each species is calculated as one uncharged molecule in vacuum, in its lowest form found, whatever its form in a real solid, liquid or vapour. Molecules are chosen to fill series, and some have never been made.", "series": ["Loss of guan from M(guan)3 as a radical, in the gas", "Loss of X from ScX3 as a radical, in the gas"], "method": {"program": "The DFT code, in Gaussian basis sets, with all electrons and scalar relativity (X2C).", "structures": "Shapes, conformers and spins were searched with the learned potential OrbMol-v2. The lowest few of each spin were then relaxed in PBE0-D3(BJ), which also gave the harmonic vibrations. That used x2c-TZVPPall on C and H, and the energies' basis on other atoms.", "energies": "Single points on those structures, each with a search for lower electronic states, in x2c-TZVPPall (quadruple zeta from K on) with added diffuse functions, and with no counterpoise correction. Open shells are unrestricted, and so is a singlet where that lowers it. Each species has the spin that is lowest in ωB97M-V, which is the main method. ωB97M(2) is a double hybrid. Its second-order term can fail badly for a partly filled d shell, above all in the first row.", "thermal_terms": "An ideal gas at 1 bar, of rigid rotors with PBE0-D3(BJ)'s unscaled harmonic vibrations. The entropy of modes under about 100 cm⁻¹ is damped by Grimme's formula. Only one conformer counts, so entropies and free energies of floppy molecules are rough. All the methods share these terms, and the spin–orbit shift.", "charges_and_bond_orders": "Intrinsic charges and spin populations come from the DFT code's own form of intrinsic atomic orbitals, and bond orders are Wiberg–Mayer indices in similar orbitals.", "spin_orbit_coupling": "Only degenerate radicals' first-order lowering is counted, from their PBE0 orbitals, or for a free atom from the DFT code's built-in PBE atom."}, "check_against_measurements": "This reaction counts as unchecked, as the check had too few cases like it. On 30 measured transition metals' bond enthalpies (nearly all to F, Cl or methyl, and none of them to Zr or Hf), ωB97M-V is off by a mean of 18 kJ/mol (4.8%), and passes the marks that were set beforehand.", "check_of_the_search": "Of 139 random reactions that were searched again, with 2.5 times the effort and other random starts, 0 of 263 species and 2 of 32 saddles came out over 4 kJ/mol lower. The largest fall in a barrier was 41 kJ/mol (13%). The reaction enthalpies moved by a mean of 0.1 kJ/mol (0.04%). That leaves out 1 whose repeat hadn't ended.", "doubts": ["Some of these results are doubtful; see the notes after them."], "products_less_reactants": {"enthalpy_at_298_K_kJ_per_mol": {"ωB97M-V": 482.4, "PBE0-D3(BJ)": 454.9, "r²SCAN-D4": 433.7, "ωB97M(2)": 482.1}, "agreement": "The 4 values agree on its sign. They span 49 kJ/mol, or 10% of ωB97M-V's.", "its_parts_kJ_per_mol": {"ωB97M-V electronic energy": 494.6, "spin–orbit shift": 0.0, "PBE0-D3(BJ) zero-point energy": -13.2, "heating to 298 K": 1.0}, "PBE0-D3(BJ)_entropy_at_298_K_J_per_mol_K": 278, "ωB97M-V_Gibbs_energy_at_1_bar_kJ_per_mol": {"298 K": 400, "500 K": 344, "700 K": 290}, "D3(BJ)_dispersion's_part_of_PBE0's_value_kJ_per_mol": 80.8}, "the_broken_bond_in_PBE0-D3(BJ)": {"ligand": "guan", "binds": "by 2 of its 2 possible donor atoms", "distances_Å": {"Sc–N": [2.214, 2.214]}, "sum_of_those_bonds'_orders": 0.84, "ligand's_intrinsic_charge_e": -0.45, "ligand's_Bader_charge_e": -0.7, "electronic_energy_to_part_the_unrelaxed_fragments_kJ_per_mol": 552, "their_relaxation_afterwards_kJ_per_mol": {"the rest": -33, "the ligand": -53}}, "ceilings_on_the_rate": {"method": "A rough ceiling, as no path was searched: the equilibrium constant, times the rate at which the two products would rejoin if every collision of hard spheres 5 Å across did so, and at most kT/h. A barrier to rejoining, a change of spin or the need to line up makes the real rate lower, perhaps by powers of ten. It's the forward rate alone, in the high-pressure limit, so a small molecule at a reactor's pressure can be far slower, and a surface far faster. The rates aren't checked against measurements, and an error of 10 kJ/mol changes one 8-fold at 300 °C. The methods share their entropies, whose error can be tenfold too, and isn't in the spread.", "200 °C": {"log10_of_the_rate_per_s": {"ωB97M-V": -29.3, "PBE0-D3(BJ)": -26.2, "r²SCAN-D4": -23.9, "ωB97M(2)": -29.2}, "spread_across_methods_in_powers_of_ten": 5.4, "in_ωB97M-V": {"set_by": "the products' parting", "ΔH_kJ_per_mol": 480, "log10_of_the_prefactor_of_exp(−ΔH/RT)_per_s": 23.8}}, "300 °C": {"log10_of_the_rate_per_s": {"ωB97M-V": -20.1, "PBE0-D3(BJ)": -17.5, "r²SCAN-D4": -15.6, "ωB97M(2)": -20.0}, "spread_across_methods_in_powers_of_ten": 4.4, "in_ωB97M-V": {"set_by": "the products' parting", "ΔH_kJ_per_mol": 479, "log10_of_the_prefactor_of_exp(−ΔH/RT)_per_s": 23.6}}, "400 °C": {"log10_of_the_rate_per_s": {"ωB97M-V": -13.6, "PBE0-D3(BJ)": -11.5, "r²SCAN-D4": -9.8, "ωB97M(2)": -13.6}, "spread_across_methods_in_powers_of_ten": 3.8, "in_ωB97M-V": {"set_by": "the products' parting", "ΔH_kJ_per_mol": 478, "log10_of_the_prefactor_of_exp(−ΔH/RT)_per_s": 23.5}}}, "species": [{"species": "Sc(guan)3", "name": "tris(N,N'-diisopropyl-2-dimethylamidoguanidinato)scandium", "formula": "C27H60N9Sc", "spin": "singlet", "starts_relaxed": {"by the learned potential": 72, "by DFT, until clearly higher": 2}, "in_PBE0-D3(BJ)": {"bonds_to_the_centre": [{"ligand": "guan", "count": 3, "binds": "by 2 of its 2 possible donor atoms", "distances_Å": {"Sc–N": [2.214, 2.214]}, "sum_of_those_bonds'_orders": 0.84, "ligand's_intrinsic_charge_e": -0.45}], "angles_degrees": {"N–Sc–N": [61, 100, 106, 149]}, "centre's_charge_e": {"intrinsic": 1.36, "Bader": 2.1}, "dipole_moment_D": 0.0, "highest_filled_level_eV": -5.44, "orbital_gap_eV": 5.2, "zero_point_energy_kJ_per_mol": 2286.6, "entropy_at_298_K_J_per_mol_K": 1073, "strongest_harmonic_infrared_bands_[cm⁻¹,km/mol]": [[1227, 394], [1447, 382], [1562, 2044], [2995, 597], [3050, 530]], "atoms_Å": "Sc 0.000 0.000 0.000; C 2.701 0.383 -2.640; C 3.164 -0.289 -1.353; C 3.413 -1.770 -1.602; N 2.192 -0.105 -0.295; C 2.428 0.663 0.764; N 3.709 1.014 1.167; C 4.773 0.053 1.236; C 4.047 2.358 1.538; N 1.336 1.069 1.405; C 1.367 1.527 2.779; C 0.664 0.537 3.699; C 0.719 2.899 2.902; H 2.628 1.462 -2.508; H 3.400 0.183 -3.455; H 1.715 0.008 -2.919; H 4.112 0.178 -1.071; H 4.161 -1.914 -2.385; H 3.758 -2.278 -0.701; H 2.489 -2.253 -1.924; H 5.599 0.291 0.554; H 5.181 0.017 2.254; H 4.396 -0.937 0.991; H 4.863 2.730 0.906; H 3.189 3.010 1.395; H 4.373 2.436 2.583; H 2.403 1.603 3.122; H -0.354 0.364 3.347; H 0.625 0.918 4.722; H 1.186 -0.419 3.709; H -0.329 2.842 2.603; H 0.757 3.259 3.932; H 1.209 3.635 2.263; C -3.741 0.611 0.182; C -3.098 0.225 1.508; C -3.060 1.431 2.436; N -1.765 -0.303 1.302; C -1.466 -1.583 1.505; N -2.239 -2.418 2.299; C -2.596 -3.744 1.884; C -2.730 -2.004 3.582; N -0.365 -1.996 0.885; C 0.363 -3.178 1.300; C 0.566 -4.124 0.126; C 1.710 -2.803 1.904; H -3.881 -0.265 -0.450; H -3.100 1.315 -0.350; H -4.718 1.075 0.345; H -3.734 -0.540 1.962; H -2.615 1.183 3.401; H -2.463 2.226 1.988; H -4.065 1.821 2.612; H -2.223 -3.932 0.880; H -2.196 -4.516 2.554; H -3.687 -3.852 1.865; H -3.827 -1.984 3.627; H -2.378 -2.694 4.360; H -2.356 -1.012 3.821; H -0.200 -3.706 2.076; H 1.096 -5.026 0.438; H 1.160 -3.633 -0.647; H -0.384 -4.421 -0.322; H 2.279 -2.200 1.195; H 1.577 -2.220 2.815; H 2.287 -3.698 2.151; C 0.919 3.522 -1.077; C -0.528 3.132 -1.354; C -1.456 3.880 -0.408; N -0.712 1.701 -1.226; C -0.961 0.918 -2.270; N -1.469 1.402 -3.467; C -0.933 1.001 -4.736; C -2.560 2.332 -3.508; N -0.685 -0.368 -2.073; C -1.266 -1.420 -2.882; C -0.180 -2.318 -3.456; C -2.250 -2.250 -2.068; H 1.040 4.608 -1.104; H 1.586 3.085 -1.819; H 1.219 3.157 -0.094; H -0.754 3.444 -2.378; H -1.225 3.615 0.625; H -1.337 4.960 -0.515; H -2.503 3.631 -0.589; H -0.079 0.344 -4.589; H -0.590 1.881 -5.295; H -1.671 0.478 -5.358; H -3.389 1.915 -4.094; H -2.279 3.291 -3.964; H -2.925 2.523 -2.502; H -1.826 -0.982 -3.713; H 0.370 -2.800 -2.646; H -0.611 -3.101 -4.083; H 0.536 -1.754 -4.055; H -1.756 -2.643 -1.179; H -2.634 -3.086 -2.659; H -3.096 -1.643 -1.747"}}, {"species": "Sc(guan)2", "name": "bis(N,N'-diisopropyl-2-dimethylamidoguanidinato)scandium", "formula": "C18H40N6Sc", "spin": "doublet", "⟨S²⟩_in_ωB97M-V": 0.751, "starts_relaxed": {"by the learned potential": 48, "by DFT, until clearly higher": 2}, "in_PBE0-D3(BJ)": {"bonds_to_the_centre": [{"ligand": "guan", "count": 2, "binds": "by 2 of its 2 possible donor atoms", "distances_Å": {"Sc–N": [2.161, 2.186]}, "sum_of_those_bonds'_orders": 0.88, "ligand's_intrinsic_charge_e": -0.46}], "angles_degrees": {"N–Sc–N": [62, 117, 122, 143, 175]}, "centre's_charge_e": {"intrinsic": 0.92, "Bader": 1.54}, "centre's_intrinsic_spin_population": 0.97, "dipole_moment_D": 1.82, "highest_filled_level_eV": -2.77, "orbital_gap_eV": 2.44, "zero_point_energy_kJ_per_mol": 1521.1, "entropy_at_298_K_J_per_mol_K": 839, "strongest_harmonic_infrared_bands_[cm⁻¹,km/mol]": [[1222, 286], [1441, 299], [1525, 754], [1562, 676], [3115, 233]], "atoms_Å": "Sc 0.000 0.000 0.000; C 2.074 -2.682 -2.283; C 0.743 -2.020 -2.619; C -0.414 -2.899 -2.177; N 0.599 -0.728 -1.972; C 1.499 0.251 -2.084; N 2.298 0.425 -3.194; C 3.685 0.783 -3.072; C 1.858 0.069 -4.514; N 1.563 1.074 -1.036; C 1.979 2.457 -1.147; C 0.773 3.371 -0.959; C 3.048 2.776 -0.113; H 2.149 -3.665 -2.754; H 2.918 -2.079 -2.621; H 2.160 -2.807 -1.200; H 0.676 -1.930 -3.709; H -0.361 -3.882 -2.650; H -1.369 -2.439 -2.436; H -0.387 -3.039 -1.092; H 4.314 -0.001 -3.513; H 3.950 0.878 -2.023; H 3.918 1.725 -3.582; H 2.176 0.845 -5.218; H 0.772 0.016 -4.539; H 2.271 -0.887 -4.860; H 2.384 2.654 -2.146; H 0.012 3.167 -1.715; H 0.325 3.206 0.025; H 1.059 4.423 -1.031; H 2.657 2.595 0.891; H 3.359 3.821 -0.177; H 3.929 2.146 -0.241; C -3.319 -0.146 -1.460; C -3.308 0.493 -0.083; C -3.429 2.009 -0.191; N -2.083 0.095 0.589; C -1.762 0.526 1.814; N -2.706 0.831 2.769; C -3.943 0.110 2.876; C -2.560 1.964 3.641; N -0.454 0.643 2.040; C 0.122 0.473 3.360; C 1.591 0.851 3.293; C -0.048 -0.959 3.852; H -2.459 0.192 -2.046; H -3.261 -1.233 -1.379; H -4.229 0.114 -2.005; H -4.193 0.124 0.448; H -2.576 2.413 -0.742; H -4.344 2.291 -0.717; H -3.446 2.477 0.795; H -3.872 -0.826 2.326; H -4.803 0.680 2.501; H -4.133 -0.127 3.928; H -3.456 2.593 3.578; H -2.427 1.676 4.690; H -1.707 2.562 3.328; H -0.350 1.134 4.096; H 2.110 0.217 2.568; H 1.708 1.889 2.978; H 2.073 0.726 4.264; H 0.439 -1.649 3.158; H 0.394 -1.089 4.843; H -1.105 -1.229 3.911"}}, {"species": "guan", "name": "the neutral radical of the N,N'-diisopropyl-2-dimethylamidoguanidinato ligand", "formula": "C9H20N3", "smiles": "CC(C)[N]C(=NC(C)C)N(C)C", "spin": "doublet", "⟨S²⟩_in_ωB97M-V": 0.786}], "notes_on_the_results": {"doubts": ["Without the double hybrid the functionals' values of the reaction energy still span 49 kJ/mol, and no CCSD(T) decides between them."]}, "run_times": ["search over shapes, conformers and spins, with the learned potential OrbMol-v2, 3 runs (32 to 97 atoms): 256 to 1,956 s each on 4 vCPUs (AMD EPYC, Intel Xeon).", "PBE0-D3(BJ) relaxations and vibrations, in the DFT code (97 atoms): 155 s on one H200.", "single points in four functionals, with PBE0's charges and bond orders, in the DFT code (97 atoms): 93 s on one H200.", "PBE0-D3(BJ) relaxations and vibrations, in the DFT code (65 atoms): 3,866 s on 32 vCPUs (AMD EPYC).", "single points in four functionals, with PBE0's charges and bond orders, in the DFT code (65 atoms): 1,118 s on 32 vCPUs (AMD EPYC).", "PBE0-D3(BJ) relaxations and vibrations, in the DFT code (32 atoms): 231 s on 16 vCPUs (AMD EPYC).", "single points in four functionals, with PBE0's charges and bond orders, in the DFT code (32 atoms): 90 s on 16 vCPUs (AMD EPYC).", "PBE0-D3(BJ) single points of the two unrelaxed fragments, in the DFT code (65 atoms): 58 s on 32 vCPUs (AMD EPYC)."]}